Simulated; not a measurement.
{"title": "Selective deposition: CCTBA [dicobalt hexacarbonyl tert-butylacetylene] on a layer of the inhibitor SiMe₃(NMe₂) [(dimethylamino)trimethylsilane] on bare Co(0001)", "layer": {"each_molecule_binds_by": "SiMe₃(NMe₂) → SiC₅H₁₄N* + ½ H₂", "molecules_in_the_full_cell": 3, "molecules_per_nm2": 2.0, "note": "The layer is taken as given here, whether or not it would form and last at a process's temperature."}, "notation": "A star marks what is bound to the surface, and an inhibitor's group is written as its formula in square brackets.", "series": [{"series": "Selective deposition: CCTBA [dicobalt hexacarbonyl tert-butylacetylene] on a layer of SiMe₃(NMe₂) [(dimethylamino)trimethylsilane] on each surface", "what_changes": "the surface"}, {"series": "Selective deposition: each precursor on a layer of SiMe₃(NMe₂) [(dimethylamino)trimethylsilane] on bare Co(0001)", "what_changes": "the precursor"}, {"series": "Selective deposition: CCTBA [dicobalt hexacarbonyl tert-butylacetylene] on a layer of each inhibitor on bare Co(0001)", "what_changes": "the inhibitor"}], "method": {"slab": "The slab was cut from the bulk crystal, with 4 atomic layers. The lowest 2 are held at the bulk's places. Its pattern was then repeated in a wider cell. Learned potentials proposed the layer's packing. For this record DFT relaxed all but the 56 held atoms of the slab's 175 (Co₁₁₂Si₃C₁₅H₄₂N₃), in a periodic cell of 13.03 by 13.03 Å at 120° (1.47 nm²) that is 30 Å high. Those atoms and that height are the full layer's.", "dft": "Plane-wave PAW DFT, with a cutoff of 540 eV (around which the plane waves fade out), a 2×2 mesh of k-points shifted from Γ by 0.5 and 0.5 of a step, Gaussian smearing of 0.2 eV and a dipole correction. Each gas is one molecule in a box, at the same cutoff. Structures were converged on r²SCAN+rVV10's own forces, to 0.05 eV/Å, or at worst 0.1, unless a doubt says otherwise, by our optimiser, in which a learned potential only chooses the next point. Each energy is then a single point with a search for lower electronic states, magnetic ones included. That search keeps the slab's magnetic order. The values in optB88-vdW and rev-vdW-DF2 are such single points on r²SCAN+rVV10's structures, and not those methods' own minima or saddles.", "search": "The structures were proposed by the potential PET-MAD (PET-MAD-S 1.6, learned from r²SCAN without spin), with D3(BJ) added. It binds molecules too strongly to a magnet, so its paths are less sure here. For binding, the whole precursor was dropped on the layer from up to 28 starts, and the lowest were briefly annealed with the layer. A reaction's own start counts as bound too, unless the potential's way in to it has a hump that would hinder it. A lower start behind such a hump is noted, or listed as a reaction if it binds by over 1.8 eV. Each search's energies count from the lowest, in DFT, of a few forms of the layer alone, among them any lower one that it had itself made. These reactions were searched, unless a note says otherwise: up to three sorts with the face itself, at the roomiest places that the layer leaves, and the likeliest of a few sorts of attack on the inhibitor. For each, the precursor was lowered into the layer from up to 28 starts, held with its bonds half made, and annealed. The lowest structures were climbed to saddles, or scanned along those bonds. Where the top was low, the precursor was also drawn back out by stages, to look for a higher point on its way in. DFT then converged the best path's top and its products, but didn't follow the path between them. A saddle has a negative curvature in DFT along the reacting bonds, and may have soft unstable motions besides. Where none was reached, the top is a structure that springs held, without the springs' energy, which can lie above or below the true saddle. Where the way in has a top too, the values are for the one whose free energy at 500 K is estimated to be higher, and each rate takes whichever is higher by its own method and temperature. A second learned potential also annealed some of the best structures, and its structure is used where DFT found that clearly lower. A lower pose or path, or another reaction altogether, may exist.", "states": "All of these are r²SCAN+rVV10's, unless a key names another method. An atom's number is its place in the cell, and a bonded neighbour is any atom within about 1.3 times the sum of the covalent radii, which at a saddle can be a mere contact. Energies count from the surface before the step, with any arriving gas far away. Atoms' moments are Hirshfeld's. The dipole is the whole cell's, and is positive where its positive end is on top. The room above a site is the mean distance to the inhibitors' nearest heavy atom from points 1.5, 3 and 4.5 Å above it, each counted up to 6 Å. Positions are those of the precursor and the atoms that hold it, with the vacuum along +z.", "rates": "Rates are by transition-state theory, from each named method's energies on r²SCAN+rVV10's structures, with a value for each temperature. The spread is the range of the methods' logarithms. rev-vdW-DF2 and optB88-vdW are close kin, so their agreement shows little. Gases are ideal, with their translation, rigid rotation, symmetry number and spin. Estimated vibrations come from a rule of ours, which turns a gas's rigid motions into soft vibrations and is fitted to calculated ones, so their prefactors are only typical ones. On 919 calculated states, most of them outside that fit, it misses the free energy's thermal part by 12% on average (about 13-fold in a rate at 280 °C), and by far more with bulky ligands, so it's shifted to match a like calculated state where there is one. For a bulky precursor that is bonded or reacting on an insulator's layer, that shift instead comes from fits of ours to how tightly its structure is held, made on about 4,000 calculated states. With each face left out in turn, they miss those states' thermal part by 5% on average (about threefold in a rate at 250 °C). They're less sure in the most crowded states, and at a top that is no saddle. On a conductor's layer the same fits are used, and are less sure, since they were made on insulators. They're corrected there by half of their mean miss on the clean face, for that precursor or else for others. Every site is taken to cover 0.2 nm², to match the calculated one, to ignore its neighbours and to trap each molecule that strikes it while it's empty. Desorption follows from that by detailed balance. “At once” marks a constant over kT/h, about 10¹³ s⁻¹, where this theory fails and no spread is given. A reaction's rate is how fast an unreacted site is converted for good, if that were its only reaction. A product can fall back until its by-product leaves, or until a further step uses it up, which is assumed to take a second. Only the time that a site spends unreacted is counted, so a rate can exceed that step's. A reaction with no barrier, whose product lies below the bound molecule, is taken straight from the gas, with no wait as that molecule, so its rate is an upper limit. An H atom that splits off an arriving molecule on a metal is assumed not to return. The rate includes the wait for a molecule, so it can't exceed the collisions, and methods that all reach that limit may still differ on the barrier. Tunnelling, other conformers and a weakly bound molecule's free gliding are left out, so the spread isn't the whole error. These are single steps on an ideal face, and not rates of growth. An unbonded top on the way in has a loose molecule's estimate, plus 0.14 eV at 500 K, which is the mean excess of six such tops' own vibrations on oxides."}, "known_errors": ["This method's transition states missed our check against measurements: r²SCAN+rVV10 put 18 of 19, mostly of small molecules on silicon and metals, lower against the gas than experiments do, and was off by 0.38 eV on average (76% of their mean size, or 3.7 decades in a rate at 250 °C), and rev-vdW-DF2 by 0.30 eV (59%). A second check judged r²SCAN+rVV10's mean errors by pass marks that we fixed beforehand. Its measurements are mostly of small molecules, and its desorptions mostly of weakly bound ones, near 200 K. The 55 free-energy barriers to desorption from metals were 22% off, mostly too high, which passes, but is no better than guessing one value for all (rev-vdW-DF2 was 30% off, mostly too low, and misses). Without Au and Ag r²SCAN+rVV10's error is 32%, which would miss. The 31 on bare oxides and graphite were 18% off, which passes (rev-vdW-DF2 was 29% off, and misses). The 20 prefactors of desorption were 1.5 decades off, mostly too high, which only just passes, but is no better than guessing one value for all. The 16 free-energy barriers to a first reaction on metals were 26% off, mostly too low, which misses (rev-vdW-DF2 was 26% off, mostly too low, and misses). The 14 free-energy barriers to a layer's decomposition on metals were 51% off, mostly too high, which misses, and is no better than guessing one value for all (rev-vdW-DF2 was 50% off, and misses). The worst was four times too high, in a perfect layer that left its fragments no free site, and 3 more layers gave no value. The 10 chances that a precursor reacts at a collision were 4.2 decades off, too high in 8, which misses, and is no better than guessing one value for all (rev-vdW-DF2 was 4.0 decades off, too high in 8, and misses). About half of those references are our estimates from the dose that saturates a face, whereas the calculation is for its best site. The 12 chances that H₂ or CH₄ reacts at a collision with a metal were 1.6 decades off, too high in 12, which passes (rev-vdW-DF2 was 1.0 decades off, too high in 10, and passes). The 43 full layers' densities were 27% off, which misses. On metals the outcome was right for 42 of 43 molecules that react on heating, and 18 of 27 that leave whole, which misses. Another 5 of its slowest cases hadn't ended. No rate was checked for a precursor of Mo, Ru or Hf, on a native oxide, or for any precursor on a layer.", "The layer is one packing in a small periodic cell, on an ideal slab, and a missing molecule repeats in every cell. A real layer has a range of gaps, and boundaries and dirt, and can spread aside to make room. A co-reactant can also change it, as by hydrolysing a silane's remaining ligands. So these numbers don't say whether a real film grows. No barrier in a layer has been checked against a measurement.", "Forty cases on layers were searched again, from another seed and with twice the effort. In r²SCAN+rVV10, 76 bound states moved by 0.06 eV on average (5% of the binding), and three were lower by 0.2 to 0.9 eV. 126 reactions' tops moved by 0.15 eV (13% of their mean distance from the gas's level): 12 were lower by 0.2 to 1.3 eV, and 14 higher by 0.2 to 1.0. So the fastest rate at 250 °C moved over a hundredfold on 17 of 75 faces. Both searches share their potentials and their rules for sites, and can miss the same path.", "Outside the rates, energies are electronic ones, extrapolated to no smearing, with no zero-point, thermal or entropy terms and no spin–orbit coupling. They hold for this slab and coverage, and the slab's size wasn't varied for this case.", "These are calculated steps on ideal slabs, and no forecast of whether or where a film grows, even where the methods agree. A rule that we built on such steps called 22 of 50 published cases of selective deposition rightly (44%), where always saying “no selectivity” gets 25."], "on_the_full_layer": {"the_layer_alone": {"room_above_the_roomiest_site_Å": 3.3, "moments_muB": {"cell": 200.51}, "work_function_eV": 2.92, "cell's_moment_by_method_muB": {"r²SCAN+rVV10": 200.5, "rev-vdW-DF2": 184.6, "optB88-vdW": 183.8}, "dipole_e_Å": 1.82}, "binding": {"doubts": ["Some of these results are doubtful; see the notes after them."], "value": {"quantity": "adsorption energy of the whole precursor, which is negative where it binds", "eV": {"r²SCAN+rVV10": -2.57, "optB88-vdW": -2.72, "rev-vdW-DF2": -2.71}, "agreement": "The slab's 3 methods with dispersion agree on the sign, and span 0.15 eV, or 6% of r²SCAN+rVV10's value."}, "held_by": "bonding of its C to the face's Co, bonding of its Co to the face's Co and bonding of its O to the face's Co", "shortest_distances_Å": {"its C to the face's Co": 1.89}, "height_of_its_Co_above_the_undisturbed_layer's_highest_heavy_atom_Å": -3.1, "bader_charge_of_the_bound_molecule_e": -2.81, "notes_on_the_results": {"doubts": ["The search moved inhibitors by up to 3.7 Å across the face, and the energies include that. No barrier to those moves was calculated, so the layer may block more than this shows."]}}, "reactions": [{"sort": "scission of its Co–CO bond", "equation": "CCTBA → Co₂(CO)₅(C₆H₁₀)* + CO*"}, {"sort": "scission of one of its C–H bonds", "equation": "CCTBA → C₁₂H₉Co₂O₆* + H*, by C–H scission", "outcome": "DFT converged a saddle, which in the learned potential leads from the whole precursor to the products.", "doubts": ["Some of these results are doubtful; see the notes after them."], "values": [{"quantity": "energy of the saddle, from the layer and the gas apart", "eV": {"r²SCAN+rVV10": -2.29, "optB88-vdW": -2.62, "rev-vdW-DF2": -2.67}, "agreement": "The slab's 3 methods with dispersion agree on the sign, and span 0.38 eV, or 17% of r²SCAN+rVV10's value."}, {"quantity": "barrier, from the bound precursor to the saddle", "eV": {"r²SCAN+rVV10": 0.28, "optB88-vdW": 0.1, "rev-vdW-DF2": 0.04}, "agreement": "The slab's 3 methods with dispersion span 0.24 eV, or 86% of r²SCAN+rVV10's value."}, {"quantity": "that top less the same reaction's on the clean face, each from its own reactants apart, in its own cell and at its own best site, which needn't be the same one", "eV": {"r²SCAN+rVV10": 1.91, "optB88-vdW": 1.15, "rev-vdW-DF2": 1.47}, "agreement": "The slab's 3 methods with dispersion agree on the sign, and span 0.76 eV, or 40% of r²SCAN+rVV10's value."}, {"quantity": "reaction energy with all the products on the surface, from the layer and the gas apart", "eV": {"r²SCAN+rVV10": -3.22, "optB88-vdW": -3.42, "rev-vdW-DF2": -3.43}, "agreement": "The slab's 3 methods with dispersion agree on the sign, and span 0.21 eV, or 7% of r²SCAN+rVV10's value."}], "states": [{"state": "the reaction's top", "energy_eV": -2.29, "lengths_Å": {"C181–H205": 1.52, "H205–Co107": 2.57, "C181–Co108": 2.04}, "height_of_its_Co_above_the_undisturbed_layer's_highest_heavy_atom_Å": -3.2, "bonded_neighbours_Å": {"Co107": "C181 1.97, 10 Co at 2.32 to 2.52", "Co108": "C190 2.03, C181 2.04, 10 Co at 2.43 to 2.63", "C181": "C180 1.39, Co107 1.97, Co111 1.98, Co108 2.04, Co182 2.30", "H205": "Co111 1.55"}, "bader_charges_e": {"Co107": 0.09, "Co108": 0.18, "C181": -0.57, "H205": -0.1}, "moments_muB": {"cell": 198.51, "Co107": 1.65, "Co108": 1.35, "C181": -0.04, "H205": -0.01}, "work_function_eV": 3.78, "dipole_e_Å": 1.12}, {"state": "the products on the surface", "energy_eV": -3.22, "lengths_Å": {"C181–H205": 3.26, "H205–Co107": 3.87, "C181–Co108": 2.0}, "height_of_its_Co_above_the_undisturbed_layer's_highest_heavy_atom_Å": -3.1, "bonded_neighbours_Å": {"Co107": "C181 1.93, 10 Co at 2.34 to 2.54", "Co108": "C181 2.00, C190 2.06, 10 Co at 2.38 to 2.65", "C181": "C180 1.35, Co107 1.93, Co108 2.00, Co189 2.12, Co182 2.17, Co111 2.29", "H205": "Co111 1.69, Co89 1.71, Co112 1.73"}, "bader_charges_e": {"Co107": 0.11, "Co108": 0.2, "C181": -0.65, "H205": -0.36}, "moments_muB": {"cell": 199.13, "Co107": 1.63, "Co108": 1.46, "C181": 0.0, "H205": 0.0}, "work_function_eV": 3.74, "dipole_e_Å": 1.15}], "positions_Å": {"the reaction's top": "Co98 3.17 1.82 12.03; Co99 3.67 4.34 11.97; Co102 5.09 0.25 11.99; Co103 5.51 2.63 12.13; Co104 6.06 5.06 12.26; Co106 6.97 -1.21 12.19; Co107 7.45 1.15 11.87; Co108 7.99 3.52 12.18; Co109 8.40 5.93 12.02; Co111 9.79 1.90 12.06; C176 10.20 2.24 15.65; C177 8.74 2.09 16.04; C178 8.43 3.27 16.97; C179 8.58 0.81 16.89; C180 7.91 2.08 14.73; C181 8.35 1.95 13.43; Co182 6.45 0.83 14.08; C183 5.85 0.62 15.68; O184 5.40 0.52 16.74; C185 4.63 1.22 13.54; O186 3.60 1.47 14.15; C187 7.13 -1.02 14.05; O188 7.46 -1.69 14.97; Co189 6.57 3.47 14.19; C190 7.63 4.87 13.65; O191 8.29 5.76 14.20; C192 5.87 3.62 15.78; O193 5.23 3.58 16.74; C194 4.92 4.06 13.52; O195 3.82 4.29 14.05; H196 10.34 3.17 15.10; H197 10.83 2.27 16.54; H198 10.56 1.45 15.00; H199 8.45 4.23 16.44; H200 9.19 3.30 17.76; H201 7.47 3.16 17.47; H202 8.58 -0.09 16.29; H203 7.66 0.84 17.47; H204 9.41 0.76 17.60; H205 9.56 1.04 13.33"}, "notes_on_the_results": {"doubts": ["The search moved inhibitors by up to 3.8 Å across the face, and the energies include that. No barrier to those moves was calculated, so the layer may block more than this shows."]}}], "not_searched": ["No attack on the inhibitor was searched, since none of the usual sorts suits it and this precursor."], "rates": {"celsius": [150, 250, 350], "gas_pressure_Pa": 10, "log10_collisions_with_a_site_per_second": [4.1, 4.1, 4.0], "the_whole_molecule": {"vibrations": "estimated", "entropy_of_adsorption_J_per_mol_K_at_250_C_and_1_bar": -298, "desorption": {"log10_prefactor_per_second_at_250_C": 23.4, "arrhenius_activation_energy_eV_at_250_C": {"r²SCAN+rVV10": 2.54, "rev-vdW-DF2": 2.68, "optB88-vdW": 2.7}, "log10_rate_constant_per_second": {"r²SCAN+rVV10": [-6.9, -1.0, 2.9], "rev-vdW-DF2": [-8.6, -2.4, 1.7], "optB88-vdW": [-8.7, -2.5, 1.6], "spread": [1.8, 1.5, 1.3]}}, "log10_share_of_sites_taken_if_it_did_not_react": {"r²SCAN+rVV10": [0.0, 0.0, 0.0], "rev-vdW-DF2": [0.0, 0.0, 0.0], "optB88-vdW": [0.0, 0.0, 0.0], "spread": [0.0, 0.0, 0.0]}}, "reactions": [{"equation": "CCTBA → Co₂(CO)₅(C₆H₁₀)* + CO*"}, {"equation": "CCTBA → C₁₂H₉Co₂O₆* + H*, by C–H scission", "vibrations": "estimated", "over_its_transition_state_from_the_bound_molecule": {"log10_prefactor_per_second_at_250_C": 12.7, "arrhenius_activation_energy_eV_at_250_C": {"r²SCAN+rVV10": 0.17}, "log10_rate_constant_per_second": {"r²SCAN+rVV10": [10.7, 11.0, 11.3], "rev-vdW-DF2": ["at once", "at once", "at once"], "optB88-vdW": [12.9, 12.8, 12.8]}}, "log10_reverse_rate_constant_per_second": {"r²SCAN+rVV10": [1.5, 3.6, 5.0], "rev-vdW-DF2": [3.5, 5.2, 6.4], "optB88-vdW": [3.1, 4.9, 6.1], "spread": [2.0, 1.6, 1.4]}, "log10_chance_that_a_colliding_molecule_reacts_before_it_leaves": {"r²SCAN+rVV10": [0.0, 0.0, 0.0], "rev-vdW-DF2": [0.0, 0.0, 0.0], "optB88-vdW": [0.0, 0.0, 0.0], "spread": [0.0, 0.0, 0.0]}, "log10_rate_per_site_per_second_if_it_were_the_only_reaction": {"r²SCAN+rVV10": [4.1, 4.1, 4.0], "rev-vdW-DF2": [4.1, 4.1, 4.0], "optB88-vdW": [4.1, 4.1, 4.0], "spread": [0.0, 0.0, 0.0]}}]}}, "on_the_layer_with_one_molecule_missing": {"the_layer_alone": {"room_above_the_roomiest_site_Å": 4.7, "moments_muB": {"cell": 200.28}, "work_function_eV": 3.32, "cell's_moment_by_method_muB": {"r²SCAN+rVV10": 200.3, "rev-vdW-DF2": 185.0, "optB88-vdW": 184.2}, "dipole_e_Å": 1.49}, "binding": {"value": {"quantity": "adsorption energy of the whole precursor, which is negative where it binds", "eV": {"r²SCAN+rVV10": -4.58, "optB88-vdW": -4.51, "rev-vdW-DF2": -4.6}, "agreement": "The slab's 3 methods with dispersion agree on the sign, and span 0.09 eV, or 2% of r²SCAN+rVV10's value."}, "held_by": "bonding of its C to the face's Co, bonding of its Co to the face's Co and bonding of its O to the face's Co", "shortest_distances_Å": {"its C to the face's Co": 1.83}, "height_of_its_Co_above_the_undisturbed_layer's_highest_heavy_atom_Å": -3.0, "bader_charge_of_the_bound_molecule_e": -2.65}, "reactions": [{"sort": "scission of its Co–CO bond", "outcome": "No barrier to the change of bonds was calculated, since in the learned potential this path's top lay over 0.4 eV under the gas, and the precursor didn't stay whole at its start.", "values": [{"quantity": "reaction energy with all the products on the surface, from the layer and the gas apart", "eV": {"r²SCAN+rVV10": -5.32, "optB88-vdW": -5.08, "rev-vdW-DF2": -5.23}, "agreement": "The slab's 3 methods with dispersion agree on the sign, and span 0.24 eV, or 5% of r²SCAN+rVV10's value."}], "states": [{"state": "the products on the surface", "energy_eV": -5.32, "lengths_Å": {"Co161–C164": 1.94, "C164–Co85": 2.13}, "height_of_its_Co_above_the_undisturbed_layer's_highest_heavy_atom_Å": -3.1, "bonded_neighbours_Å": {"Co85": "O165 2.11, C164 2.13, 9 Co at 2.41 to 2.55", "Co161": "C162 1.73, C166 1.90, C164 1.94, C159 1.98, C160 2.12, Co87 2.41, Co90 2.61, Co168 2.61, Co86 2.68", "C164": "O165 1.24, Co161 1.94, Co109 1.99, Co87 1.99, Co85 2.13"}, "bader_charges_e": {"Co85": 0.19, "Co161": 0.59, "C164": 0.36}, "moments_muB": {"cell": 199.0, "Co85": 1.71, "Co161": 0.13, "C164": -0.1}, "work_function_eV": 3.92, "dipole_e_Å": 1.01}], "positions_Å": {"the products on the surface": "Co85 -4.20 8.37 12.02; Co86 -2.78 4.35 11.90; Co87 -2.27 6.82 11.96; Co89 -0.90 2.67 12.10; Co90 -0.50 5.08 12.25; Co91 0.04 7.54 11.99; Co104 -6.97 5.13 12.04; Co107 -5.60 1.06 12.02; Co108 -5.12 3.48 12.01; Co109 -4.55 5.87 12.36; Co111 -3.26 1.89 12.14; Co112 -1.39 0.24 11.95; C155 0.23 3.24 15.66; C156 -1.28 3.28 15.96; C157 -1.78 1.84 16.16; C158 -1.50 4.06 17.26; C159 -2.00 3.87 14.76; C160 -1.72 3.78 13.43; Co161 -2.19 5.73 14.11; C162 -2.31 6.48 15.67; O163 -2.44 7.07 16.65; C164 -3.47 7.06 13.53; O165 -3.90 8.09 14.09; C166 -0.42 6.28 13.71; O167 0.44 6.85 14.34; Co168 -3.91 3.75 14.11; C169 -4.44 2.02 13.62; O170 -5.15 1.19 14.18; C171 -4.51 3.68 15.73; O172 -4.98 3.63 16.77; C173 -5.53 4.68 13.57; O174 -6.60 4.85 14.15; H175 0.76 2.85 16.53; H176 0.61 4.24 15.44; H177 0.44 2.60 14.80; H178 -1.68 1.30 15.22; H179 -1.16 1.34 16.91; H180 -2.82 1.81 16.48; H181 -0.97 5.01 17.24; H182 -2.55 4.26 17.45; H183 -1.10 3.48 18.09; H184 -1.81 1.46 12.98"}, "notes_on_the_results": {"doubts": ["Bonds that the equation doesn't show have changed in the products on the surface (C160–H184 parted), and its energy includes that."]}}, {"sort": "scission of one of its C–H bonds", "outcome": "DFT converged a saddle, which in the learned potential leads from the whole precursor to the products. On the way in between the inhibitors, the potential found no hump that lay above both its own top of the reaction and a level 1.1 eV under the gas.", "values": [{"quantity": "energy of the saddle, from the layer and the gas apart", "eV": {"r²SCAN+rVV10": -4.4, "optB88-vdW": -4.44, "rev-vdW-DF2": -4.56}, "agreement": "The slab's 3 methods with dispersion agree on the sign, and span 0.16 eV, or 4% of r²SCAN+rVV10's value."}, {"quantity": "barrier, from the bound precursor to the saddle", "eV": {"r²SCAN+rVV10": 0.18, "optB88-vdW": 0.08, "rev-vdW-DF2": 0.04}, "agreement": "The slab's 3 methods with dispersion span 0.14 eV, or 78% of r²SCAN+rVV10's value."}, {"quantity": "that top less the same reaction's on the clean face, each from its own reactants apart, in its own cell and at its own best site, which needn't be the same one", "eV": {"r²SCAN+rVV10": -0.21, "optB88-vdW": -0.67, "rev-vdW-DF2": -0.42}, "agreement": "The slab's 3 methods with dispersion agree on the sign, and span 0.46 eV, or 219% of r²SCAN+rVV10's value."}, {"quantity": "reaction energy with all the products on the surface, from the layer and the gas apart", "eV": {"r²SCAN+rVV10": -5.17, "optB88-vdW": -5.14, "rev-vdW-DF2": -5.24}, "agreement": "The slab's 3 methods with dispersion agree on the sign, and span 0.10 eV, or 2% of r²SCAN+rVV10's value."}], "states": [{"state": "the reaction's top", "energy_eV": -4.4, "lengths_Å": {"C160–H184": 1.49, "H184–Co94": 1.54, "C160–Co90": 1.94}, "height_of_its_Co_above_the_undisturbed_layer's_highest_heavy_atom_Å": -3.0, "bonded_neighbours_Å": {"Co90": "C160 1.94, 10 Co at 2.37 to 2.50", "Co94": "H184 1.54, C160 1.91, 9 Co at 2.43 to 2.47", "C160": "C159 1.38, Co94 1.91, Co90 1.94, Co89 2.05, Co161 2.30", "H184": "Co94 1.54"}, "bader_charges_e": {"Co90": 0.07, "Co94": 0.06, "C160": -0.57, "H184": -0.07}, "moments_muB": {"cell": 198.54, "Co90": 1.52, "Co94": 1.24, "C160": -0.04, "H184": -0.01}, "work_function_eV": 3.97, "dipole_e_Å": 0.96}, {"state": "the products on the surface", "energy_eV": -5.17, "lengths_Å": {"C160–H184": 3.0, "H184–Co94": 1.68, "C160–Co90": 1.91}, "height_of_its_Co_above_the_undisturbed_layer's_highest_heavy_atom_Å": -3.0, "bonded_neighbours_Å": {"Co90": "C160 1.91, 10 Co at 2.34 to 2.49", "Co94": "H184 1.68, C160 2.04, 9 Co at 2.40 to 2.49", "C160": "C159 1.36, Co90 1.91, Co89 2.00, Co94 2.04, Co161 2.20, Co168 2.28", "H184": "Co94 1.68, Co99 1.69, Co98 1.75"}, "bader_charges_e": {"Co90": 0.07, "Co94": 0.21, "C160": -0.63, "H184": -0.35}, "moments_muB": {"cell": 198.73, "Co90": 1.56, "Co94": 1.58, "C160": -0.03, "H184": 0.0}, "work_function_eV": 3.98, "dipole_e_Å": 0.96}]}, {"sort": "the reaction of a pose as DFT relaxed it", "outcome": "A pose that the learned potential had reached from the gas, with springs keeping the precursor whole, reacted as DFT relaxed it. No barrier before that pose was searched for.", "values": [{"quantity": "reaction energy with all the products on the surface, from the layer and the gas apart", "eV": {"r²SCAN+rVV10": -4.81, "optB88-vdW": -4.64, "rev-vdW-DF2": -4.74}, "agreement": "The slab's 3 methods with dispersion agree on the sign, and span 0.17 eV, or 4% of r²SCAN+rVV10's value."}], "states": [{"state": "the products on the surface", "energy_eV": -4.81, "height_of_its_Co_above_the_undisturbed_layer's_highest_heavy_atom_Å": -2.8, "bonded_neighbours_Å": {"Co161": "C166 1.73, C162 1.76, C164 1.90, C159 2.04, C160 2.27, Co168 2.56, Co86 2.64, Co109 2.69, Co87 2.71"}, "bader_charges_e": {"Co161": 0.59}, "moments_muB": {"cell": 199.0, "Co161": 0.16}, "work_function_eV": 3.92, "dipole_e_Å": 1.0}]}], "not_searched": ["No attack on the inhibitor was searched, since none of the usual sorts suits it and this precursor."], "note_on_the_rates": "The bound precursor hardly leaves at these temperatures, so its metal is taken up however slowly it then reacts.", "rates": {"celsius": [150, 250, 350], "gas_pressure_Pa": 10, "log10_collisions_with_a_site_per_second": [4.1, 4.1, 4.0], "the_whole_molecule": {"vibrations": "estimated", "entropy_of_adsorption_J_per_mol_K_at_250_C_and_1_bar": -271, "desorption": {"log10_prefactor_per_second_at_250_C": 22.0, "arrhenius_activation_energy_eV_at_250_C": {"r²SCAN+rVV10": 4.56, "rev-vdW-DF2": 4.58, "optB88-vdW": 4.5}, "log10_rate_constant_per_second": {"r²SCAN+rVV10": [-32.3, -21.9, -14.9], "rev-vdW-DF2": [-32.5, -22.1, -15.0], "optB88-vdW": [-31.6, -21.3, -14.4], "spread": [0.9, 0.8, 0.6]}}, "log10_share_of_sites_taken_if_it_did_not_react": {"r²SCAN+rVV10": [0.0, 0.0, 0.0], "rev-vdW-DF2": [0.0, 0.0, 0.0], "optB88-vdW": [0.0, 0.0, 0.0], "spread": [0.0, 0.0, 0.0]}}, "reactions": [{"note": "No barrier was found on the path to its product, so its rate is an upper limit.", "vibrations": "estimated", "log10_chance_that_a_colliding_molecule_reacts_before_it_leaves": {"r²SCAN+rVV10": [0.0, 0.0, 0.0], "rev-vdW-DF2": [0.0, 0.0, 0.0], "optB88-vdW": [0.0, 0.0, 0.0], "spread": [0.0, 0.0, 0.0]}, "log10_rate_per_site_per_second_if_it_were_the_only_reaction": {"r²SCAN+rVV10": [4.1, 4.1, 4.0], "rev-vdW-DF2": [4.1, 4.1, 4.0], "optB88-vdW": [4.1, 4.1, 4.0], "spread": [0.0, 0.0, 0.0]}}, {"vibrations": "estimated", "over_its_transition_state_from_the_bound_molecule": {"log10_prefactor_per_second_at_250_C": 12.6, "log10_rate_constant_per_second": {"r²SCAN+rVV10": [11.9, 12.0, 12.1], "rev-vdW-DF2": ["at once", "at once", "at once"], "optB88-vdW": ["at once", 13.0, 12.9]}}, "log10_rate_per_site_per_second_if_it_were_the_only_reaction": {"r²SCAN+rVV10": [4.1, 4.1, 4.0], "rev-vdW-DF2": [4.1, 4.1, 4.0], "optB88-vdW": [4.1, 4.1, 4.0], "spread": [0.0, 0.0, 0.0]}}, {"note": "No barrier was found on the path to its product, so its rate is an upper limit.", "vibrations": "estimated", "log10_rate_per_site_per_second_if_it_were_the_only_reaction": {"r²SCAN+rVV10": [4.1, 4.1, 4.0], "rev-vdW-DF2": [4.1, 4.1, 4.0], "optB88-vdW": [4.1, 4.1, 4.0], "spread": [0.0, 0.0, 0.0]}}]}}, "run_times": ["annealing of the layer with the learned potential PET-MAD and D3(BJ), 2 runs (154 to 175 atoms): 402 to 580 s each on 16 vCPUs (AMD EPYC, Intel Xeon).", "search for the precursor's poses on the layer with the learned potential PET-MAD and D3(BJ), 2 runs (184 to 205 atoms): 1,118 to 1,147 s each on 16 vCPUs (AMD EPYC).", "search for the precursor's reaction in the layer with the learned potential PET-MAD and D3(BJ), 4 runs (184 to 205 atoms): 3,228 to 4,859 s each on 16 vCPUs (AMD EPYC, Intel Xeon).", "r²SCAN+rVV10 relaxation of a molecule in the DFT code, with the learned potential PET-MAD choosing the steps (30 atoms): 45 s on 16 vCPUs (AMD EPYC).", "r²SCAN+rVV10 single point of a molecule in the DFT code, with a search for lower electronic states (30 atoms): 85 s on 16 vCPUs (AMD EPYC).", "r²SCAN+rVV10 relaxation, with the learned potential PET-MAD choosing the steps, 7 runs (184 to 205 atoms): 957 to 2,020 s each on 32 vCPUs (AMD EPYC, Intel Xeon).", "anneals by molecular dynamics, and relaxations with a learned potential, and not DFT, 4 runs (184 to 205 atoms): 62 to 96 s each on one shared H100.", "r²SCAN+rVV10 single point, with a search for lower electronic states, 12 runs (154 to 205 atoms): 387 to 803 s each on 32 vCPUs (AMD EPYC, Intel Xeon).", "r²SCAN+rVV10 relaxation, with the learned potential PET-OMat choosing the steps, 2 runs (154 to 175 atoms): 732 to 1,955 s each on 32 vCPUs (Intel Xeon).", "r²SCAN+rVV10 held relaxation, with the learned potential PET-MAD choosing the steps (205 atoms): 1,894 s on 32 vCPUs (AMD EPYC).", "r²SCAN+rVV10 search for a saddle in the DFT code, with the learned potential PET-MAD choosing the steps, 2 runs (184 to 205 atoms): 1,216 to 1,566 s each on 32 vCPUs (AMD EPYC).", "rev-vdW-DF2 single point, with a search for lower electronic states, 12 runs (154 to 205 atoms): 253 to 471 s each on 32 vCPUs (AMD EPYC).", "optB88-vdW single point, with a search for lower electronic states, 12 runs (154 to 205 atoms): 233 to 553 s each on 32 vCPUs (AMD EPYC).", "rev-vdW-DF2 single point of a molecule in the DFT code, with a search for lower electronic states (30 atoms): 55 s on 16 vCPUs (Intel Xeon).", "optB88-vdW single point of a molecule in the DFT code, with a search for lower electronic states (30 atoms): 40 s on 16 vCPUs (Intel Xeon)."]}